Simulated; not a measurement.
{"conductor": "Al (fcc)", "boundary": "Σ5 (740)/(810)[001] asymmetric tilt boundary", "disorientation_deg": 36.9, "series": ["The resistance of grain boundaries in Al (fcc): the misorientation of the (310) twin, on other planes through [001]", "The resistance of the Σ5 (740)/(810)[001] asymmetric tilt boundary in cubic conductors"], "method": "Landauer transmission at zero bias between two semi-infinite perfect crystals, from plane-wave PAW DFT in our DFT code, in r²SCAN, PBEsol and LAK (the meta-GGA of Lebeda, Aschebrock and Kümmel), all on one structure. The junction's potential comes from a slab of 203 atoms, with about 15 Å or more of each crystal, k-points that span 38 Å or more, a Gaussian smearing of 0.1 eV and no search for lower electronic states. Each crystal's potential comes from a bulk run of its own. The plane waves fade out smoothly around 300 eV in r²SCAN, 300 eV in PBEsol and 570 eV in LAK. The conductance per area, G, is averaged over the electrons' energies at 300 K, with the atoms at rest, and is summed over 397 inequivalent k-points in r²SCAN, which the program refined. With G₁ and G₂ the perfect crystals' ballistic conductances, the specific resistance is 1/G − (1/G₁ + 1/G₂)/2, a formula that takes the arriving electrons' directions to be randomised. 1 fΩ m² is 10⁻¹⁵ Ω m². In r²SCAN, PBEsol and LAK we left out the program's second self-consistent run, at 300 K and on refined k-points.", "structure_found_by": "The clean boundary is flat, ordered and at 0 K. 6,295 trials on interatomic potentials, ranked by the learned potential PET-MAD, proposed its forms. r²SCAN relaxed the best in a periodic bicrystal, whose boundaries are about 14 Å apart, and this is the lowest that ended soundly, or the simplest that ties with it. It was then set between two perfect crystals at r²SCAN's lattice, which were held at the offset of that bicrystal's grains, and r²SCAN relaxed the 21 Å between them again, in a slab with about 7 Å or more of each.", "tests": "On 15 ordered grain boundaries in 11 conductors, 25 Å of each crystal in the slab changed the resistance by at most 0.5%. Relaxing a region about 10 Å thicker around each of those boundaries changed its resistance by at most 2%. As a second code, SIESTA with TBtrans repeated 200 of our smaller ordered boundaries in PBEsol, on the same structures and by the same formula. Of those, 95 had a guest, and 183 were drawn at random. It gave no result on 2 more. Our DFT code's whole resistance differed from SIESTA's by a median 1.3%, and by at most 20%.", "lab_check": "This method missed its lab check. As a share of what measured polycrystals show for each boundary crossed, which is itself uncertain by up to twofold, the median resistance of clean coincidence boundaries was about 90% in Al, 20% in Cu and 20% in Ni. Against less certain measurements it was about 50% in Au and 80% in Mo. Aluminium's coherent twin resisted 9 times as much as in its one measurement, in each of two programs. Earlier studies by this method missed too, as real boundaries in bulk metals resisted more than the calculated ones.", "results": {"r²SCAN": {"specific_resistance_fOhm_m2": 0.394, "conductance_per_fOhm_m2": 0.9139, "perfect_crystal's_ballistic_conductance_per_fOhm_m2": {"lower grain": 1.4, "upper grain": 1.46}, "percent_of_channels_reflected": {"lower grain": 34.6, "upper grain": 37.4}, "percent_that_must_reflect_for_want_of_a_channel_at_the_same_wavevector_of_this_cell": {"lower grain": 4.0, "upper grain": 8.0}, "program's_estimate_of_the_k_sum's_error_in_the_conductance_percent": 0.8}, "PBEsol": {"specific_resistance_fOhm_m2": 0.357, "conductance_per_fOhm_m2": 0.9816, "perfect_crystal's_ballistic_conductance_per_fOhm_m2": {"lower grain": 1.48, "upper grain": 1.54}, "percent_of_channels_reflected": {"lower grain": 33.9, "upper grain": 36.2}, "percent_that_must_reflect_for_want_of_a_channel_at_the_same_wavevector_of_this_cell": {"lower grain": 4.0, "upper grain": 7.0}, "program's_estimate_of_the_k_sum's_error_in_the_conductance_percent": 0.8}, "LAK": {"specific_resistance_fOhm_m2": 0.402, "conductance_per_fOhm_m2": 0.8965, "perfect_crystal's_ballistic_conductance_per_fOhm_m2": {"lower grain": 1.37, "upper grain": 1.43}, "percent_of_channels_reflected": {"lower grain": 34.5, "upper grain": 37.5}, "percent_that_must_reflect_for_want_of_a_channel_at_the_same_wavevector_of_this_cell": {"lower grain": 3.0, "upper grain": 8.0}, "program's_estimate_of_the_k_sum's_error_in_the_conductance_percent": 0.7}}, "range_across_methods_as_percent_of_their_mean": 11.6, "resistivity_that_one_such_boundary_across_a_line_every_10_nm_would_add_uOhm_cm": {"r²SCAN": 3.94, "PBEsol": 3.57, "LAK": 4.02}, "copper_calculated_likewise": {"boundary": "Σ5 (740)/(810)[001] asymmetric tilt boundary", "specific_resistance_fOhm_m2": {"r²SCAN": 0.196, "PBEsol": 0.195, "LAK": 0.2}, "this_boundary's_over_that": {"r²SCAN": 2.0, "PBEsol": 1.8, "LAK": 2.0}}, "the_boundary": {"about": "In r²SCAN, for the clean boundary in the periodic bicrystal. A bond joins atoms within 3.41 Å. An atom is disturbed if its neighbours lie, as a root mean square, over a tenth of the shortest bond from their places in either grain.", "lattice_constants_A": [3.995, 3.995, 3.995], "energy_J_m2": 0.666, "excess_volume_A3_per_A2": 0.44, "repeat's_area_A2": 64.3, "the_boundary's_plane_is": "no mirror or glide plane", "disturbed_atoms_per_nm2": 28.0, "net_bonds_missing_per_nm2": 20.2, "shortest_distances_A": {"bicrystal": {"Al–Al": 2.54}, "bulk": {"Al–Al": 2.82}}}, "its_electrons": {"method": "r²SCAN", "percent_reflected_at_0.15_eV_below_the_Fermi_level_at_it_and_0.15_eV_above": [34, 36, 36]}, "structure": {"repeat_in_the_plane_A": [[3.9947, 0.0, 0.0], [-1.9973, 16.103, 0.0]], "lower_crystal": {"fills_the_heights_below_A": 4.091, "vectors_A": [[-3.9947, 0.0, 0.0], [1.9973, -16.103, 0.0], [1.9973, -4.4593, 0.2477]], "atoms_A": [["Al", 1.997, 10.281, 6.941]]}, "atoms_between_A": [["Al", 1.997, 11.017, 4.221], ["Al", 0.0, 6.556, 4.482], ["Al", 1.997, 2.098, 4.718], ["Al", 1.997, 13.734, 4.961], ["Al", 0.0, 9.269, 5.218], ["Al", 1.997, 4.818, 5.463], ["Al", 0.0, 0.359, 5.701], ["Al", 0.0, 11.989, 5.958], ["Al", 1.997, 7.526, 6.212], ["Al", 0.0, 3.079, 6.451], ["Al", 0.0, 14.706, 6.683], ["Al", 1.997, 10.24, 6.946], ["Al", 0.0, 5.792, 7.204], ["Al", 1.997, 1.335, 7.428], ["Al", 1.997, 12.967, 7.684], ["Al", 0.0, 8.498, 7.954], ["Al", 1.997, 4.058, 8.184], ["Al", 1.997, 15.703, 8.397], ["Al", 0.0, 11.224, 8.679], ["Al", 1.997, 6.765, 8.948], ["Al", 0.0, 2.325, 9.169], ["Al", 0.0, 13.954, 9.4], ["Al", 1.997, 9.493, 9.656], ["Al", 0.0, 5.047, 9.949], ["Al", 1.997, 0.59, 10.145], ["Al", 1.997, 12.219, 10.407], ["Al", 0.0, 7.741, 10.725], ["Al", 1.997, 3.316, 10.884], ["Al", 1.997, 14.979, 11.072], ["Al", 0.0, 10.485, 11.442], ["Al", 1.997, 6.037, 11.736], ["Al", 0.0, 1.564, 11.915], ["Al", 0.0, 13.193, 12.126], ["Al", 1.997, 8.738, 12.332], ["Al", 0.0, 4.295, 12.668], ["Al", 0.0, 15.976, 12.918], ["Al", 1.997, 11.409, 13.169], ["Al", 1.997, 2.495, 13.542], ["Al", 0.0, 7.063, 13.67], ["Al", 1.997, 14.349, 13.662], ["Al", 1.997, 5.092, 14.384], ["Al", 1.997, 8.761, 14.926], ["Al", 0.0, 10.759, 15.053], ["Al", 0.0, 0.819, 15.028], ["Al", 0.0, 14.771, 15.52], ["Al", 1.997, 12.658, 15.56], ["Al", 1.997, 2.662, 16.114], ["Al", 0.0, 4.66, 16.266], ["Al", 1.997, 6.619, 16.582], ["Al", 0.0, 8.545, 16.809], ["Al", 1.997, 10.488, 17.149], ["Al", 0.0, 12.504, 17.372], ["Al", 1.997, 14.565, 17.529], ["Al", 1.997, 0.404, 17.651], ["Al", 0.0, 2.362, 17.969], ["Al", 1.997, 4.366, 18.305], ["Al", 0.0, 6.333, 18.532], ["Al", 1.997, 8.304, 18.841], ["Al", 0.0, 10.286, 19.082], ["Al", 1.997, 12.295, 19.317], ["Al", 0.0, 14.295, 19.524], ["Al", 0.0, 0.173, 19.715], ["Al", 1.997, 2.128, 19.991], ["Al", 0.0, 4.103, 20.262], ["Al", 1.997, 6.083, 20.536], ["Al", 0.0, 8.068, 20.797], ["Al", 1.997, 10.065, 21.044], ["Al", 0.0, 12.06, 21.275], ["Al", 1.997, 14.049, 21.511], ["Al", 0.0, 16.02, 21.736], ["Al", 0.0, 1.883, 21.984], ["Al", 1.997, 3.856, 22.247], ["Al", 0.0, 5.841, 22.502], ["Al", 1.997, 7.83, 22.764], ["Al", 0.0, 9.821, 23.0], ["Al", 1.997, 11.811, 23.246], ["Al", 0.0, 13.794, 23.487], ["Al", 1.997, 15.769, 23.727], ["Al", 1.997, 1.641, 23.975], ["Al", 0.0, 3.618, 24.219], ["Al", 1.997, 5.602, 24.474]], "upper_crystal": {"fills_the_heights_above_A": 24.6, "vectors_A": [[3.9947, 0.0, 0.0], [1.9973, 16.103, 0.0], [1.9973, 1.9819, 0.2477]], "atoms_A": [["Al", 0.0, -2.065, 21.503]]}}, "run_times": ["r²SCAN relaxation between two leads, in our DFT code (137 atoms): 83 s on 32 vCPUs (AMD EPYC 9755).", "r²SCAN transmission in our DFT code (203 atoms): 1,110 s on 32 vCPUs (AMD EPYC).", "PBEsol transmission in our DFT code (203 atoms): 1,248 s on 32 vCPUs (AMD EPYC).", "LAK transmission in our DFT code (203 atoms): 1,891 s on 32 vCPUs (AMD EPYC)."]}